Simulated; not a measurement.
{"formula": "Ag2ReCl7", "space_group": "C2/c", "property": "relaxed structure and formation energy", "method": {"name": "r²SCAN+rVV10", "program": "dft"}, "notes": ["The values with spin–orbit coupling rest on a further run, with no atom moved and the spins started along c. All the others leave it out.", "The hull is built from a list of measured and predicted phases of these elements, in the same method. Most of those were relaxed by a learned potential and then loosely by DFT, which in a few left the potential's cell as it was.", "In our tests the cohesive energies of 22 transition metals missed by 0.4 eV per atom on average, and a compound carries its elements' errors in proportion.", "A label such as Cl1 counts that element's sites, in the structure's order.", "The formation energy is relative to fcc Ag, hcp Re and Cl₂ molecules.", "Our list of phases has no other structure of this formula, so none was compared.", "Without a U, r²SCAN+rVV10 can turn an insulating oxide or halide with moments into a metal.", "The magnetic orders were compared without spin–orbit coupling, which is strong on Re, and can change which is lowest.", "r²SCAN+rVV10 can give a metal moments that are too large, or that the real one lacks, and can choose the wrong order."], "caution": "Some of these results are doubtful; see the notes after them.", "values": {"formation_energy_eV_per_atom": -0.731, "energy_above_hull_meV_per_atom": 61, "cohesive_energy_eV_per_atom": 3.08, "band_gap_eV": 0.0, "states_at_fermi_level_per_eV_per_atom": 0.3, "unenhanced_sommerfeld_coefficient_mJ_per_K2_per_mol_of_atoms": 0.7, "density_g_per_cm3": 4.19, "volume_Å3_per_atom": 25.77, "magnetic_order": "ferromagnetic", "kind_of_order_is_decided_in_this_method": true, "net_moment_μB_per_formula_unit": 2.0, "formation_energy_with_spin_orbit_eV_per_atom": -0.725, "band_gap_with_spin_orbit_eV": 0.0, "states_at_fermi_level_with_spin_orbit_per_eV_per_atom": 0.3, "dimensions_of_bonding": 3, "is_polar": false, "nearest_neighbours_Å": {"Re–Cl": 2.27, "Ag–Cl": 2.44}, "neighbours": {"Ag": "5 Cl at 2.44 to 2.99 Å [3 more Cl at 3.58 to 3.60 Å]", "Re": "6 Cl (2 at 2.27, 2 at 2.34 and 2 at 2.40 Å) [ReCl₆ octahedron, angles 87 to 94°]", "Cl1": "2 Ag at 2.44 Å (114° apart)", "Cl2": "1 Re at 2.27 Å and 1 Ag at 2.99 Å (Re–Cl–Ag 88°)", "Cl3": "1 Re at 2.40 Å and 2 Ag at 2.55 and 2.79 Å", "Cl4": "1 Re at 2.34 Å and 1 Ag at 2.64 Å (Re–Cl–Ag 123°)"}, "shortest_distances_of_other_pairs_Å": {"Ag–Re": 3.7}, "lowest_mixture_of_other_formulas": [{"formula": "Ag2ReCl6", "space_group": "R-3", "share_of_atoms": 0.562, "formation_energy_eV_per_atom": -0.827, "structure_is_from": "the Materials Project"}, {"formula": "ReCl6", "space_group": "R-3", "share_of_atoms": 0.263, "formation_energy_eV_per_atom": -0.808, "structure_is_from": "the Materials Project"}, {"formula": "Ag3Cl4", "space_group": "P-1", "share_of_atoms": 0.175, "formation_energy_eV_per_atom": -0.66, "structure_is_by_analogy": true}], "energy_above_that_mixture_meV_per_atom": 61}, "structure": {"cell": {"a": 11.581, "b": 9.446, "c": 10.591, "beta": 117.16}, "sites": [["Ag", "8f", 0.0989, 0.1632, 0.1321], ["Re", "4e", 0, 0.7839, 0.25], ["Cl", "4e", 0, 0.3035, 0.25], ["Cl", "8f", 0.0907, 0.382, 0.9236], ["Cl", "8f", 0.0995, 0.0316, 0.9224], ["Cl", "8f", 0.1814, 0.2035, 0.7078]], "relaxed_in": "r²SCAN+rVV10", "before_relaxation": {"source": "a calculated one from the Alexandria database", "space_group": "C2/c", "cell": {"a": 11.871, "b": 10.294, "c": 11.243, "beta": 117.23}, "sites": [["Ag", "8f", 0.0793, 0.1655, 0.1174], ["Re", "4e", 0, 0.7612, 0.25], ["Cl", "4e", 0, 0.2837, 0.25], ["Cl", "8f", 0.081, 0.3919, 0.9139], ["Cl", "8f", 0.0875, 0.068, 0.9176], ["Cl", "8f", 0.1854, 0.2211, 0.7281]]}}, "notes_on_the_results": {"notes": ["DFT reaches this structure both by itself and after a learned potential has taken the relaxation's first steps. No distortion of lower symmetry was looked for, except any that an order of spins or orbitals brings, so the crystal may be unstable against one.", "The states at the Fermi level are averaged over about 0.1 eV. Its bands overlap so little that this average may be what gives it most of them, so they and the Sommerfeld coefficient are only rough.", "Through its 5 Cl, Ag shares edges with 1 Ag and 1 Re, and corners with 1 Ag (Ag–Cl–Ag 114°) and 2 Re. Through its 6 Cl, Re shares edges with 2 Ag, and corners with 4 Ag.", "It has no gap, as the valence and conduction bands overlap, by at least 0.14 eV.", "With spin–orbit coupling it has no gap, as the valence and conduction bands, of both spins together, overlap by at least 0.10 eV. Without it there is none, as they overlap by at least 0.14 eV. The two overlaps come from different k-points, so a change in them needn't all be the coupling's."], "on_the_method": {"known_error": "On compounds with a large volume per atom in our tests, it missed measured formation enthalpies by 0.06 eV per atom and volumes by 1.7% on average. Its competing phases and elements may have used any of our builds. Put on one zero, their energies agreed within 0.13 meV per atom in nine of ten, but about one magnetic run in fifty ended in another state."}}, "run_times": {"relaxation_and_ground_state": ["r²SCAN+rVV10 single point, 26 runs: from 9 s (20 atoms, 36 k-points, light settings) to 7.9 min (80 atoms, 48 k-points, spin-polarised) on 16 vCPUs (Intel Xeon), summing to 22 min.", "r²SCAN+rVV10 relaxation, 3 runs (20 atoms, spin-polarised): from 14 s (32 k-points, 2 steps) to 86 s (98 k-points, 8 steps) on 16 vCPUs (Intel Xeon), summing to 2.3 min.", "r²SCAN+rVV10 single point with band energies, 4 runs (20 atoms, 192 k-points, spin-polarised): from 44 s (bands at 9 k-points) to 97 s (bands at 168 k-points) on 16 vCPUs (Intel Xeon), summing to 4.8 min.", "r²SCAN+rVV10 single point with density of states (20 atoms, 45 k-points, 360-point k-mesh for the density of states, spin-polarised): 84 s on 16 vCPUs (Intel Xeon).", "r²SCAN+rVV10+SOC single point with density of states (20 atoms, 45 k-points, 360-point k-mesh for the density of states): 3.5 min on 16 vCPUs (Intel Xeon).", "r²SCAN+rVV10+SOC single point with band energies (20 atoms, 45 k-points, bands at 19 k-points): 1.9 min on 16 vCPUs (Intel Xeon).", "Together these used 9.6 vCPU-hours."]}}